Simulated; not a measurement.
{"formula": "Rh2TiGe", "space_group": "I4/mmm", "property": "plasma frequency and Fermi velocity", "method": {"name": "r²SCAN", "program": "The DFT code and BoltzTraP2 26.3.1", "known_error": "In our tests on 28 metals, its plasma frequencies missed the measured ones by 13% in the median and were mostly too high, most of all in the magnets Fe and FeSn, at 1.7 and 2.6 times the measured."}, "notes": ["BoltzTraP2 interpolated the bands from 851 irreducible k-points. The sums over the Fermi surface are at 300 K, without spin–orbit coupling. The plasma frequency is Drude's, unscreened. All electrons are taken to have one mean free path λ, which isn't calculated. Correlations that make electrons heavier are left out."], "values": {"plasma_frequency_eV": 2.93, "rms_fermi_velocity_1e5_m_per_s": 3.99, "resistivity_times_mean_free_path_1e-16_ohm_m2": 28.4, "lowest_plasma_frequency_eV": 1.93, "highest_plasma_frequency_eV": 4.28, "resistivity_times_mean_free_path_along_best_axis_1e-16_ohm_m2": 15.0, "resistivity_times_mean_free_path_along_worst_axis_1e-16_ohm_m2": 51.3}, "structure": {"cell": {"a": 3.959, "c": 7.185}, "sites": [["Rh", "4d", 0, 0.5, 0.25], ["Ti", "2a", 0, 0, 0], ["Ge", "2b", 0, 0, 0.5]], "relaxed_in": "r²SCAN", "starting_structure": "a calculated one from the Open Quantum Materials Database"}, "ground_state": {"method": "r²SCAN", "program": "dft", "energy_above_hull_meV_per_atom": 0, "magnetic_order": "none"}, "notes_on_the_results": {"notes": ["The plasma frequency is 1.93 eV in the ab plane and 4.28 along c, with a root mean square of 2.93. On their own k-mesh, these sums have 0.29 states per eV and atom at the Fermi level.", "The resistivity times λ is 51.3 × 10⁻¹⁶ Ω m² in the ab plane and 15.0 along c, with a harmonic mean of 28.4."]}, "run_times": {"this_property": ["r²SCAN single point with band energies, 5 runs (4 atoms, 800 k-points): from 9 s (bands at 163 k-points) to 21 s (bands at 851 k-points) on 4 vCPUs (AMD EPYC), summing to 63 s.", "BoltzTraP2, band interpolation and Boltzmann transport, 3 runs (4 atoms, 5 bands): from 12 s (163 irreducible k-points) to 13 s (851 irreducible k-points) on 4 vCPUs (Intel Xeon), summing to 37 s.", "Together these used 6.7 vCPU-minutes."]}}